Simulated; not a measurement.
{"formula": "NaIn2CrCl6", "space_group": "P2_1/c", "property": "orbital make-up of the electronic states", "method": {"name": "r²SCAN+U+rVV10 (U = 1 eV on Cr), with Löwdin's projections of the states", "program": "our DFT code", "known_error": "In our tests on eleven compounds of Cr to Ni, VASP's U, which acts on other orbitals than our DFT code's, gave the d states 1 to 9 points more of the valence edge, in one made the lowest empty state another band's, and moved the d states' centre up by up to 0.4 eV and the anion's p down by up to 0.6 in the five where those were compared, while another choice of orbitals often changes a share by 10 to 60% of itself."}, "notes": ["Our DFT code projects the states on free atoms' orbitals, made orthogonal by Löwdin's method, and our own script averages over energy, so counts and shares are approximate.", "A shell's centre is the mean energy of the middle 80% of its filled states, over all its element's atoms, and its marks are the means around their 10% and 90% points. Its count includes its share of the bonds, so a formally empty shell has one too.", "Energies are from the valence-band top, and states are counted down to −17 eV. A shell may have gaps between its marks, so its centre is a mean and needn't be a level. Weight in a distant band can pull a mark far out, and the centre too.", "The U lowers the filled states of the shell that it acts on and raises the empty ones, so these figures depend on its size.", "The shares of the highest filled and the lowest empty state are means over any states that are degenerate with them. Those within 0.3 eV can differ, since a flatter band nearby can outweigh that state.", "The rest of the states lies in shells that aren't named, such as most elements' outer s, or in no orbital, as between the atoms. Most metals' empty p shells aren't projected on, so their neighbours' counts and shares take in part of that weight.", "These states are calculated without spin–orbit coupling, which would split In 5p.", "The remaining notes are on the crystal's structure and ground state.", "In our tests on five chlorides and bromides, the gap in r²SCAN with a U was up to 1.5 eV too narrow.", "r²SCAN+U+rVV10 can choose the wrong magnetic order, or give one to a crystal that really has none."], "values": {"filled_shells": {"In 5s": {"electrons_per_atom": 1.9, "centre_eV": -1.77, "lower_mark_eV": -4.5, "upper_mark_eV": -0.2}, "In 5p": {"electrons_per_atom": 0.7, "centre_eV": null, "lower_mark_eV": null, "upper_mark_eV": -1.6}, "Cr 3d": {"electrons_per_atom": 4.4, "centre_eV": -3.05, "lower_mark_eV": -5.6, "upper_mark_eV": -1.4}, "Cl 3p": {"electrons_per_atom": 5.5, "centre_eV": -2.75, "lower_mark_eV": -4.4, "upper_mark_eV": -1.3}}, "shares_within_0.3_eV_of_the_valence_band_top_percent": {"In 5s": 51, "Cl 3p": 43, "Cr 3d": 3, "In 5p": 1, "the rest": 1}, "shares_within_0.3_eV_of_the_conduction_band_bottom_percent": {"Cr 3d": 61, "Cl 3p": 30, "In 5p": 1, "the rest": 8}, "shares_of_the_highest_filled_state_percent": {"In 5s": 47, "Cl 3p": 47, "Cr 3d": 3, "In 5p": 1, "the rest": 1}, "shares_of_the_lowest_empty_state_percent": {"Cr 3d": 63, "Cl 3p": 24, "In 5p": 1, "the rest": 12}}, "structure": {"cell": {"a": 7.025, "b": 7.006, "c": 12.184, "beta": 124.39}, "sites": [["Na", "2a", 0, 0, 0], ["In", "4e", 0.2498, 0.0398, 0.7517], ["Cr", "2d", 0.5, 0, 0.5], ["Cl", "4e", 0.2031, 0.1923, 0.4746], ["Cl", "4e", 0.2926, 0.7244, 0.4818], ["Cl", "4e", 0.3173, -0.0016, 0.2676]], "relaxed_in": "r²SCAN+U+rVV10 (U = 1 eV on Cr)", "starting_structure": "a calculated one from the Alexandria database"}, "ground_state": {"method": "r²SCAN+U+rVV10", "program": "our DFT code", "energy_above_hull_meV_per_atom": 28, "magnetic_order": "antiferromagnetic"}, "notes_on_the_results": {"notes": ["Part of In 5p lies far down, among the s bands, which pull its lower mark down to −15.1 eV, and can pull its centre too, which comes out at −5.00 eV, so neither is given as a value.", "The remaining notes are on the crystal's structure and ground state.", "The spins lie 7.0 Å or more apart and hardly couple, so they would be paramagnetic at all but the lowest temperatures."]}, "run_times": {"this_property": ["Our DFT code, r²SCAN+U+rVV10 single point with density of states (20 atoms, 48 k-points, 384-point k-mesh for the density of states, spin-polarised): 5.3 min on 16 vCPUs (Intel Xeon)."]}}